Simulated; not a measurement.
{"formula": "RuPt3", "space_group": "P4/nmm", "property": "relaxed structure and formation energy", "method": {"name": "r²SCAN", "program": "dft", "known_error": "On alloys and other crystals with few anions or none in our tests, it missed measured formation enthalpies by 0.05 eV per atom and volumes by 1.5% on average. Its competing phases and elements may have used any of our builds. Put on one zero, their energies agreed within 0.13 meV per atom in nine of ten, but about one magnetic run in fifty ended in another state."}, "notes": ["A learned potential took the relaxation's first steps, and DFT finished it. No distortion of lower symmetry was looked for, except any that an order of spins or orbitals brings, so the crystal may be unstable against one.", "The values with spin–orbit coupling rest on a further run, with no atom moved. All the others leave it out.", "The hull is built from a list of measured and predicted phases of these elements, in the same method. Most of those were relaxed by a learned potential and then loosely by DFT, which in a few left the potential's cell as it was.", "In our tests the cohesive energies of 22 transition metals missed by 0.4 eV per atom on average, and a compound carries its elements' errors in proportion.", "The states at the Fermi level are averaged over about 0.1 eV.", "A label such as Pt1 counts that element's sites, in the structure's order.", "The formation energy is relative to hcp Ru and fcc Pt."], "structure": {"origin_choice": 2, "cell": {"a": 2.736, "c": 15.861}, "sites": [["Ru", "2c", 0.25, 0.25, 0.0548], ["Pt", "2c", 0.25, 0.25, 0.3085], ["Pt", "2c", 0.25, 0.25, 0.5635], ["Pt", "2c", 0.25, 0.25, 0.8212]], "relaxed_in": "r²SCAN", "before_relaxation": {"source": "a calculated one from the Alexandria database", "space_group": "P4/nmm", "origin_choice": 2, "cell": {"a": 2.754, "c": 16.051}, "sites": [["Ru", "2c", 0.25, 0.25, 0.0549], ["Pt", "2c", 0.25, 0.25, 0.3083], ["Pt", "2c", 0.25, 0.25, 0.5635], ["Pt", "2c", 0.25, 0.25, 0.821]]}}, "values": {"formation_energy_eV_per_atom": -0.016, "energy_above_hull_meV_per_atom": 2, "cohesive_energy_eV_per_atom": 5.85, "band_gap_eV": 0.0, "states_at_fermi_level_per_eV_per_atom": 1.33, "unenhanced_sommerfeld_coefficient_mJ_per_K2_per_mol_of_atoms": 3.14, "density_g_per_cm3": 19.2, "volume_Å3_per_atom": 14.84, "magnetic_order": "none", "formation_energy_with_spin_orbit_eV_per_atom": -0.013, "band_gap_with_spin_orbit_eV": 0.0, "states_at_fermi_level_with_spin_orbit_per_eV_per_atom": 1.22, "dimensions_of_bonding": 3, "is_polar": false, "nearest_neighbours_Å": {"Ru–Ru": 2.6, "Pt–Pt": 2.74}, "neighbours": {"Ru": "8 Ru (4 at 2.60 and 4 at 2.74 Å) and 4 Pt at 2.76 Å [cuboctahedron]", "Pt1": "12 Pt (4 at 2.74, 4 at 2.80 and 4 at 2.82 Å) [cuboctahedron]", "Pt2": "12 Pt (4 at 2.74, 4 at 2.79 and 4 at 2.80 Å) [cuboctahedron]", "Pt3": "8 Pt (4 at 2.74 and 4 at 2.82 Å) and 4 Ru at 2.76 Å [cuboctahedron]"}, "lowest_mixture_of_other_formulas": [{"formula": "RuPt", "space_group": "P4/nmm", "share_of_atoms": 0.5, "formation_energy_eV_per_atom": -0.037, "structure_is_from": "Alexandria"}, {"formula": "Pt", "share_of_atoms": 0.5}], "energy_above_that_mixture_meV_per_atom": 2}, "notes_on_the_results": {"notes": ["Another structure of this formula, one built by analogy with a form of TcPt₃, in space group I4/mmm, lies 36 meV per atom above the crystal.", "The relaxed crystal is itself among the listed phases, one from Alexandria.", "No lower state came from starting with parallel or opposed spins."]}, "run_times": {"relaxation_and_ground_state": ["The learned potential PET-MAD, first guess at the structure, which DFT may not use (8 atoms): 18 s on 4 vCPUs (AMD EPYC).", "r²SCAN single point, 15 runs: from 7 s (8 atoms, 72 k-points, spin-polarised) to 63 s (16 atoms, 162 k-points, spin-polarised, light settings) on 4 vCPUs (Intel Xeon), summing to 4.6 min.", "r²SCAN single point, 7 runs: from 6 s (8 atoms, 324 k-points, spin-polarised, light settings) to 18 s (16 atoms, 196 k-points, spin-polarised, light settings) on 16 vCPUs (AMD EPYC), summing to 58 s.", "r²SCAN relaxation (8 atoms, 392 k-points, 5 steps): 6 s on 16 vCPUs (AMD EPYC).", "r²SCAN single point with band energies (8 atoms, 392 k-points, bands at 198 k-points): 14 s on 4 vCPUs (AMD EPYC 9R45).", "r²SCAN single point with density of states (8 atoms, 162 k-points, 1,296-point k-mesh for the density of states): 10 s on 4 vCPUs (AMD EPYC 9R45).", "r²SCAN+SOC single point with density of states (8 atoms, 162 k-points, 1,296-point k-mesh for the density of states): 36 s on 4 vCPUs (AMD EPYC 9R45).", "Together these used 41 vCPU-minutes."]}}